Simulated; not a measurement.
{"formula": "Ni3PdPt3", "space_group": "R-3", "property": "electric field gradients and quadrupole couplings", "method": {"name": "r²SCAN", "program": "our DFT code", "known_error": "These runs use our DFT code's usual PAW data, as the ground state did."}, "notes": ["The gradients are for atoms at rest. Vzz is the tensor's principal value of largest size. A coupling is the size of eQVzz/h, for the isotope's tabulated quadrupole moment Q (Stone, IAEA, INDC(NDS)-0833, 2021).", "Spin–orbit coupling is left out, which can move the gradients at and beside Pt. In our tests it moved some heavy elements' by next to nothing, and Bi's in Bi₂Se₃ by over half.", "We haven't compared a gradient at Pt with measurement, so the known error doesn't cover it.", "The gradients are those of the magnetic state, whose order, uneven filling of the orbitals or slight distortion can give a site a gradient or an asymmetry that the structure's symmetry forbids. Where it makes a site's atoms differ, the largest is given. An NQR line leaves out the hyperfine field of that order, which would split it.", "The remaining notes are on the crystal's structure and ground state.", "r²SCAN can give a metal moments that are too large, or that the real one lacks, and can choose the wrong order."], "caution": "Some of these results are doubtful; see the notes after them.", "structure": {"cell": {"a": 7.084, "c": 13.008}, "sites": [["Ni", "18f", 0.0427, 0.2301, 0.4199], ["Pd", "6c", 0, 0, 0.2568], ["Pt", "18f", 0.035, 0.2449, 0.9167]], "relaxed_in": "r²SCAN", "starting_structure": "a calculated one from the Alexandria database"}, "values": {"sites": {"Ni": {"Vzz_1e21_V_per_m2": 2.13, "asymmetry": 0.38, "isotope": "61Ni", "quadrupole_coupling_size_MHz": 8.34, "highest_NQR_line_MHz": 4.27}, "Pd": {"Vzz_1e21_V_per_m2": 1.47, "asymmetry": 0.0, "isotope": "105Pd", "quadrupole_coupling_size_MHz": 23.4, "highest_NQR_line_MHz": 7.03}, "Pt": {"Vzz_1e21_V_per_m2": -2.78, "asymmetry": 0.45, "Vzz_axis": "at 82° to its shortest bond (to Ni)"}}}, "ground_state": {"method": "r²SCAN", "program": "our DFT code", "energy_above_hull_meV_per_atom": 54, "magnetic_order": "ferromagnetic"}, "notes_on_the_results": {"notes": ["By Löwdin's projections in our DFT code, Pt's d orbitals hold 9.03 electrons, and dxy + dx²−y² − (dxz + dyz)/2 − dz² is +0.03, with z along the axis of Vzz. These counts move charge from anions to cations, so they compare only between sites with like neighbours, and to about 0.03 electron. A positive imbalance makes Vzz more positive, but uneven p orbitals, which aren't counted, often outweigh it.", "The gradient at Pd and Pt is what is left of large parts that cancel. In our repeats of gradients over 0.3 × 10²¹ V/m² that passed our other checks, our DFT code's and VASP's sizes differed by over a quarter at 3 of 36 sites of Pd.", "The gradient at Ni is less sure than the known error says. In our repeats of gradients over 0.3 × 10²¹ V/m² that passed our other checks, our DFT code's and VASP's sizes differed by over a quarter at 17 of 48 sites of Ni, against 4% of the sites of most other elements.", "At Ni and Pd, a coarser mesh of k-points may change the gradient by up to a quarter, or by 0.04 × 10²¹ V/m² where it is small."]}, "run_times": {"this_property": ["Our DFT code, r²SCAN single point with electric field gradients (14 atoms, 11×11×11 k-mesh, spin-polarised): 2.1 min on 16 vCPUs (Intel Xeon).", "Our DFT code, r²SCAN single point with electric field gradients on a coarser k-mesh as a check (14 atoms, 484 k-points, spin-polarised): 80 s on 16 vCPUs (Intel Xeon).", "Our DFT code, r²SCAN single point (14 atoms, 484 k-points, spin-polarised): 2.5 min on 16 vCPUs (Intel Xeon).", "Together these used 95 vCPU-minutes."]}}